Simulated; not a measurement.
{"formula": "KAgCd2Cl6", "space_group": "C2/c", "property": "relaxed structure and formation energy", "method": {"name": "r²SCAN+rVV10", "program": "dft"}, "notes": ["The hull is built from a list of measured and predicted phases of these elements, in the same method. Most of those were relaxed by a learned potential and then loosely by DFT, which in a few left the potential's cell as it was.", "In our tests the cohesive energies of 22 transition metals missed by 0.4 eV per atom on average, and a compound carries its elements' errors in proportion.", "A label such as Cl1 counts that element's sites, in the structure's order.", "The formation energy is relative to bcc K, fcc Ag, hcp Cd and Cl₂ molecules.", "Our list of phases has no other structure of this formula, so none was compared.", "r²SCAN+rVV10 puts Cu's and Ag's filled d levels too high, so such a compound's gap is typically 1 to 2 eV too narrow, and can close."], "structure": {"cell": {"a": 13.621, "b": 11.667, "c": 7.583, "beta": 109.69}, "sites": [["K", "4e", 0, 0.1394, 0.25], ["Ag", "4e", 0, 0.7803, 0.25], ["Cd", "8f", 0.1864, 0.4342, 0.2153], ["Cl", "8f", 0.1234, 0.0607, 0.6476], ["Cl", "8f", 0.1134, 0.4103, 0.4806], ["Cl", "8f", 0.1376, 0.2482, 0.0561]], "relaxed_in": "r²SCAN+rVV10", "before_relaxation": {"source": "a calculated one from the Alexandria database", "space_group": "C2/c", "cell": {"a": 13.847, "b": 13.296, "c": 7.686, "beta": 110.1}, "sites": [["K", "4e", 0, 0.1148, 0.25], ["Ag", "4e", 0, 0.7793, 0.25], ["Cd", "8f", 0.1865, 0.4232, 0.201], ["Cl", "8f", 0.1222, 0.0728, 0.6685], ["Cl", "8f", 0.1224, 0.4345, 0.4751], ["Cl", "8f", 0.1235, 0.254, 0.0703]]}}, "values": {"formation_energy_eV_per_atom": -1.367, "energy_above_hull_meV_per_atom": 105, "cohesive_energy_eV_per_atom": 2.83, "band_gap_eV": 2.61, "gap_is_direct": true, "least_direct_gap_eV": 2.61, "density_g_per_cm3": 3.42, "volume_Å3_per_atom": 28.37, "magnetic_order": "none", "dimensions_of_bonding": 3, "is_polar": false, "nearest_neighbours_Å": {"Cd–Cl": 2.45, "Ag–Cl": 2.47, "K–Cl": 3.02}, "neighbours": {"K": "8 Cl (6 at 3.02 to 3.12 and 2 at 3.69 Å)", "Ag": "4 Cl (2 at 2.47 and 2 at 2.78 Å, the nearest two 165° apart) [AgCl₄, with angles of 91, 96, 100 and 165°]", "Cd": "4 Cl at 2.45 to 2.54 Å [CdCl₄ tetrahedron, angles 100 to 118°]", "Cl1": "1 Cd at 2.45 Å, 1 Ag at 2.78 Å and 2 K at 3.06 and 3.12 Å", "Cl2": "2 Cd at 2.50 and 2.54 Å (108° apart) and 1 K at 3.69 Å", "Cl3": "1 Cd at 2.46 Å, 1 Ag at 2.47 Å (Cd–Cl–Ag 125°) and 1 K at 3.02 Å"}, "shortest_distances_of_other_pairs_Å": {"K–Ag": 3.91}, "lowest_mixture_of_other_formulas": [{"formula": "KCdCl3", "space_group": "Pnma", "share_of_atoms": 0.5, "formation_energy_eV_per_atom": -1.818, "structure_is_from": "the Materials Project"}, {"formula": "CdCl2", "space_group": "R-3m", "share_of_atoms": 0.3, "formation_energy_eV_per_atom": -1.429, "structure_is_from": "the Materials Project"}, {"formula": "AgCl", "space_group": "Fm-3m", "share_of_atoms": 0.2, "formation_energy_eV_per_atom": -0.673, "structure_is_from": "the Materials Project"}], "energy_above_that_mixture_meV_per_atom": 105}, "notes_on_the_results": {"notes": ["DFT reaches this structure both by itself and after a learned potential has taken the relaxation's first steps. No distortion of lower symmetry was looked for, except any that an order of spins or orbitals brings, so the crystal may be unstable against one.", "Through its 4 Cl, Ag shares corners with 4 Cd. Through its 4 Cl, Cd shares corners with 2 Ag and 2 Cd (Cd–Cl–Cd 108°). That count leaves out K.", "No moments survive from a start with parallel spins.", "The band gap is direct, at Γ."], "on_the_method": {"known_error": "On compounds with a large volume per atom in our tests, it missed measured formation enthalpies by 0.06 eV per atom and volumes by 1.7% on average. Its competing phases and elements may have used any of our builds. Put on one zero, their energies agreed within 0.13 meV per atom in nine of ten, but about one magnetic run in fifty ended in another state."}}, "run_times": {"relaxation_and_ground_state": ["The learned potential PET-MAD, first guess at the structure, which DFT may not use (20 atoms): 13 s on 4 vCPUs (Intel Xeon).", "r²SCAN+rVV10 single point, 3 runs (20 atoms): from 10 s (18 k-points, spin-polarised) to 29 s (75 k-points) on 16 vCPUs, summing to 51 s.", "r²SCAN+rVV10 relaxation, 4 runs (20 atoms): from 6 s (12 k-points, 2 steps) to 26 s (18 k-points, 9 steps) on 16 vCPUs, summing to 64 s.", "r²SCAN+rVV10 single point with band energies (20 atoms, 18 k-points, bands at 34 k-points): 10 s on 16 vCPUs (Intel Xeon).", "r²SCAN+rVV10 single point with band energies (20 atoms, 18 k-points, bands at 5 k-points): 27 s on 4 vCPUs (Intel Xeon).", "Together these used 36 vCPU-minutes."]}}